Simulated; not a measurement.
{"formula": "CaCuZn", "space_group": "C2/m", "property": "optical response and colour of a metal", "method": {"name": "r²SCAN", "program": "dft", "known_error": "In our tests on 21 metals, its reflectance near 633 nm missed the measured one by 4 percentage points in the median, but by 19 to 28 in copper, TiN and AuAl₂, and in an earlier test by 38 in VN."}, "notes": ["The spectrum is that of independent particles, without local fields or spin–orbit coupling. The free electrons' damping isn't calculated, but taken as 0.1 eV. The transitions between bands are smeared by 0.1 eV, and their lifetimes, which would smooth peaks and dips, are left out.", "A reflectance is a flat surface's at normal incidence, and the colour is that of its mirror reflection in daylight. They and ε are means over polarisations. The film is free-standing and has that mean ε, and the sunlight is AM1.5G. The sphere is far smaller than the wavelength, and a value for a range is a mean over photon energy.", "r²SCAN puts the filled d bands of Cu too high, so any transitions from them begin too low, in a true metal by some tenths of an eV.", "The lowest plasmon is taken as the first energy at which ε₁ rises through zero with an ε₂ under 2, or under 5 if that zero is sharp. The strongest peak of energy loss can lie far higher. Over 8 eV ε₁ often grazes zero, so the plasmon can be many eV wide, and another zero could have counted. Its energy hasn't been tested against measurement."], "caution": "The crystal's structure or ground state is in some doubt; see the notes after the results.", "structure": {"cell": {"a": 10.165, "b": 4.393, "c": 7.175, "beta": 133.36}, "sites": [["Ca", "4i", 0.056, 0, 0.3059], ["Cu", "4i", 0.3425, 0, 0.2787], ["Zn", "4i", 0.3276, 0, 0.9013]], "relaxed_in": "r²SCAN", "starting_structure": "a calculated one from the Alexandria database"}, "values": {"unscreened_plasma_energy_of_free_electrons_eV": 4.94, "least_unscreened_plasma_energy_over_polarisations_eV": 4.08, "polarisation_of_plasmon_and_onset": "in the direction in which the crystal conducts best", "lowest_plasmon_eV": 11.51, "interband_onset_eV": null, "reflectance_percent": {"450 nm": 64, "550 nm": 71, "633 nm": 68, "650 nm": 67}, "permittivity_at_633_nm": {"ε1": -12, "ε2": 17}, "interband_ε2": {"0.5 eV": 76, "0.75 eV": 49, "1 eV": 30, "1.25 eV": 22, "1.5 eV": 21, "2 eV": 16, "3 eV": 6.2, "5 eV": 3.4}, "plasmonic_quality_−ε1/ε2_at_633_nm": 0.69, "colour_CIELAB": {"L*": 87, "a*": -4, "b*": 5, "C*": 6}, "sunlight_absorbed_by_an_opaque_piece_percent": 29, "daylight_through_a_10_nm_film_percent": 29, "width_of_hyperbolic_range_eV": 0.0, "absorption_of_a_small_sphere_in_water_um2_per_um3": {"400 to 700 nm": 24, "700 to 1350 nm": 4.8}, "mean_interband_ε2_from_800_to_2500_nm": 36}, "ground_state": {"method": "r²SCAN", "program": "dft", "energy_above_hull_meV_per_atom": 18, "magnetic_order": "none"}, "notes_on_the_results": {"notes": ["The free electrons' plasma energy is 4.94 eV (6.0 along b, 4.5 nearly perpendicular to the ab plane and 4.1 at 7° from a). The plasmon is given for light polarised in the direction in which the crystal conducts best. With the transitions between bands, the lowest plasmon lies at 11.51 eV, where that polarisation's ε₁ rises through zero and ε₂, with the free electrons' part, is 0.56.", "For light polarised in the direction in which the crystal conducts best, the ε₂ of the transitions between bands is already over 1 at 0.3 eV, the lowest energy that is looked at, so no onset is given. A clear window, in which it stays under 1 just above the plasmon, is looked for only where the plasmon lies under 5 eV.", "At 633 nm, by axis, ε is −14 + 13i along b, −13 + 20i at 64° from a and −7.4 + 18i at 21° from c. Depending on the polarisation, the reflectance runs from 61 to 73%, a contrast of 12 points.", "The absorption of a small sphere of it in water has no strong, clear peak between 0.5 and 5 eV, but rises to 129 μm² per μm³ by 5 eV. The sphere's plasmon needs ε₁ near −3.5 and a small ε₂.", "The remaining notes are on the crystal's structure and ground state.", "Learned potentials relaxed some other structures of this formula and put them higher, and DFT didn't calculate them, so one may still be lower."]}, "run_times": {"this_property": ["r²SCAN single point with independent-particle optics (6 atoms, 500 k-points, 250-point k-mesh for the optics, 87 bands, k·p interpolation between the k-points): 67 s on 4 vCPUs (AMD EPYC)."]}}